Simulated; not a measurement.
{"formula": "TmP5", "space_group": "P2_1/m", "property": "surface energy and band edges", "of": {"face": "(1 0 -2)", "termination": "half a plane of P, with TmP2 at 0.51 Å beneath it as cut"}, "method": {"name": "r²SCAN on a slab, with HSE06 for the band edges that are marked so", "program": "our DFT code", "known_error": "In our tests on ten faces, ionisation energies were on average 0.4 eV off in HSE06 and 0.8 in r²SCAN, and up to 1.1 and 1.7 too low (MgO), and seven faces' affinities 0.3 and 0.4 eV off on average, and up to 0.9 and 1.2; the surface energy is untested."}, "notes": ["The cut leaves half of one plane on each side, and a face that ends in a whole plane can have very different values.", "The cut breaks 12.7 Tm–P (2.89 to 3.02 Å) and 4.2 P–P (2.16 to 2.18 Å) bonds per nm², for the two new faces together.", "The band edges leave out the 4f levels of Tm, which may really lie in the gap and set the ionisation energy or the affinity.", "The slab is bare and stoichiometric. A learned potential (PET-OMat) chose its cut and starting positions, from which r²SCAN relaxed it, with its middle held. A reconstruction may have been missed.", "The remaining notes are on the crystal's structure and ground state.", "Tm is calculated as trivalent, with its 4f electrons held in the core, so their moment and levels are left out. Its PAW file is pslibrary's, regenerated with an added f projector that was set by agreement with VASP.", "Tm's empty 4f level may really lie below the conduction band, and narrow the gap."], "caution": "Some of these results are doubtful; see the notes after them.", "structure": {"cell": {"a": 4.926, "b": 9.335, "c": 5.314, "beta": 102.45}, "sites": [["Tm", "2e", 0.0014, 0.25, 0.3474], ["P", "2e", 0.275, 0.25, 0.8916], ["P", "4f", 0.285, 0.5286, 0.4041], ["P", "4f", 0.3841, 0.5929, 0.0437]], "relaxed_in": "r²SCAN", "starting_structure": "a calculated one from the Materials Project", "slab": {"atoms": 84, "thickness_A": 17.7, "surface_cell": {"a": 9.34, "b": 10.14, "gamma": 90.0}}}, "values": {"surface_energy_J_per_m2": 0.95, "ionisation_energy_eV": 5.25, "electron_affinity_eV": 4.92, "ionisation_energy_hse06_eV": 5.52, "electron_affinity_hse06_eV": 4.83, "gap_at_face_eV": 0.33, "tensile_surface_stress_averaged_over_directions_N_per_m": 0.3, "outer_atoms_move_out_from_slab_middle_A": {"P": {"least": -0.69, "greatest": 0.12}}}, "ground_state": {"method": "r²SCAN", "program": "our DFT code", "energy_above_hull_meV_per_atom": 0, "magnetic_order_without_4f_moments": "none"}, "notes_on_the_results": {"notes": ["Relaxing forms new P–P bonds of 2.24 Å in place of severed ones.", "It moves Tm atoms by up to 1.8 Å, so the values are of a face that has rearranged, and may no longer end as it was cut.", "The remaining notes are on the crystal's structure and ground state.", "In r²SCAN, a gap as narrow as this crystal's is often half the real one, or less."]}, "run_times": {"this_property": ["The learned potential PET-OMat, first guess at the structure, which DFT may not use (12 atoms): 12 s on 4 vCPUs (AMD EPYC).", "The learned potential PET-OMat, screening and relaxations of candidate slabs, 4 runs (at most 128 atoms): from 45 s (1 face) to 5.7 min (14 faces) on 16 vCPUs (AMD EPYC), summing to 10 min.", "Our DFT code, r²SCAN relaxation in a fixed cell, 11 runs (cell with vacuum): from 47 s (36 atoms, 12 k-points, 7 steps) to 3.6 min (60 atoms, 9 k-points, 24 steps) on 16 vCPUs (Intel Xeon), summing to 17 min.", "Our DFT code, r²SCAN single point, 17 runs: from 14 s (24 atoms, 16 k-points, cell with vacuum) to 83 s (84 atoms, 9 k-points, cell with vacuum) on 16 vCPUs (Intel Xeon), summing to 12 min.", "Our DFT code, r²SCAN single point, 4 runs: from 19 s (12 atoms, 135 k-points) to 47 s (36 atoms, 6 k-points, cell with vacuum) on 4 vCPUs (Intel Xeon), summing to 1.8 min.", "Our DFT code, r²SCAN single point with band energies, 4 runs (cell with vacuum): from 71 s (60 atoms, 15 k-points, bands at 14 k-points) to 2.3 min (72 atoms, 18 k-points, bands at 22 k-points) on 16 vCPUs (Intel Xeon), summing to 7.4 min.", "Our DFT code, r²SCAN single point with band energies, 2 runs (12 atoms, bands at 1 k-point): 13 s (72 k-points) and 13 s (90 k-points) on 4 vCPUs (Intel Xeon).", "Our DFT code, HSE06 single point with band energies (12 atoms, 72 k-points, bands at 3 k-points): 2.4 min on 16 vCPUs (Intel Xeon).", "Our DFT code, HSE06 single point, 5 runs (cell with vacuum): from 8.3 min (24 atoms, 16 k-points) to 2.4 h (60 atoms, 4 k-points) on 16 vCPUs, summing to 3.7 h.", "Together these used 73 vCPU-hours.", "These runs were for 5 cuts of its faces together."]}}